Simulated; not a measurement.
{"formula": "AuCrSe2", "space_group": "R-3m", "property": "altermagnetism and spin splitting", "method": {"name": "r²SCAN", "program": "dft", "known_error": "Its classing of a given order agreed with a second analysis for all 137 antiferromagnets in our tests, so it is as sure as the calculated order and structure."}, "notes": ["The values leave out spin–orbit coupling.", "The remaining notes are on the crystal's structure and ground state.", "With spin–orbit coupling a gap in r²SCAN is usually too narrow, so it needn't be nearer the real one than the gap without.", "r²SCAN can choose the wrong magnetic order, or give one to a crystal that really has none."], "caution": "The crystal's structure or ground state is in some doubt; see the notes after the results.", "values": {"is_altermagnet": false, "largest_spin_moment_within_a_sphere_μB": 2.89}, "structure": {"cell": {"a": 3.727, "c": 22.434}, "sites": [["Au", "3a", 0, 0, 0], ["Cr", "3b", 0, 0, 0.5], ["Se", "6c", 0, 0, 0.1076]], "relaxed_in": "r²SCAN", "starting_structure": "a calculated one from the Alexandria database"}, "ground_state": {"method": "r²SCAN", "program": "dft", "energy_above_hull_meV_per_atom": 0, "magnetic_order": "antiferromagnetic"}, "notes_on_the_results": {"notes": ["In the calculated order, spins are parallel out to 7.45 Å, and opposed in all of the Cr–Cr pairs at 7.78 Å and in all at 8.63 Å. The real crystal's pattern can be another.", "It isn't an altermagnet, since a translation takes one spin's atoms to the other's, which makes the two spins' bands the same at every k-point. None of the orders that were searched is one.", "The remaining notes are on the crystal's structure and ground state.", "Without a U, the gap in r²SCAN of a compound with moments on an open d shell can be several times too narrow."]}}